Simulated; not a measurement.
{"defect": "interstitial H", "place": "1.3 Å into the Si from interface 2, Si(001) under Si₂N₂O", "stack": "Si₂N₂O on Si(001)", "series": ["interstitial H in a stack of Si₂N₂O on Si(001), by its depth at interface 2, Si(001) under Si₂N₂O"], "model": "The clean cell has 244 atoms and is 11.5 × 11.5 Å in the plane. It repeats 18 Å of Si and 10 Å of amorphous Si₂N₂O, with no vacuum. In the plane the Si has r²SCAN's lattice constant (a = 5.444 Å). The film is one small, fully bonded network of about 2.9 g/cm³, which stands in for the glass. The channel's atoms with one, two and three bonds to O or N number 2, 6 and 1 at interface 1, and 2, 6 and 1 at interface 2. The cell is one of 48 networks that were annealed by switching bonds under a model of springs, with eight H atoms on chosen sorts of site. The learned potential PET-MAD relaxed the lowest, and r²SCAN chose among eight for a low energy, a clean gap, a small field in the channel and a usual density. The first choice broke bonds as it aged, and this is a later one. The cell was aged until 47 anneals and pushes with PET-MAD proposed nothing that r²SCAN put 0.01 eV lower. r²SCAN then relaxed its atoms and its period. A real interface has many local structures, and this is only one.", "method": "Plane-wave PAW DFT in our DFT code, with waves that fade out about a cutoff of 510 eV and end at 561, the one k-point (¼, ¼, ¼) and 0.01 eV of Gaussian smearing. The meta-GGA r²SCAN and the screened hybrid HSE06 each relaxed all the atoms, at a fixed lattice. The learned potential PET-MAD, which knows no charge, relaxed 76 starts near this site and proposed 16 forms. Rough neutral single points, and then the relaxed states' orbitals, suggested which charges could be stable with the Fermi level between about -0.2 and 1.4 eV on HSE06's scale below. No charge past ±4 was tried, nor past ±2 in a cell that differs from the clean one only by an O atom or an added H. r²SCAN relaxed the likeliest forms, and some that were built by rule, with the charge +1, 0 or −1. In each charge that it held, it also relaxed any new form among the lowest two that another learned potential found from those forms and 32 or more distortions. That search had two rounds, whose starts and forms are counted together, repeats included. The second had more and other distortions, and handed up to twice as many forms to r²SCAN. HSE06 relaxed the lowest of them and further starts, with the charge +1, 0 or −1. Each charge's lowest state was then solved again, in every functional, with a free spin and a search for lower electronic states. A charge counts only if it stays at the defect. Its periodic images are removed by this study's own solution of Komsa and Pasquarello's model, with a Gaussian charge and a fitted dipole between layers of calculated permittivity, lined up at the far atoms. As a check, HSE06 relaxed each state again in a cell of twice the area, without that search. A layer's band edges are calculated apart, in the same functional on a k-mesh, and lined up by the potential at its inner atoms. They are the bulk material's, and lack a thin layer's confinement, though a monolayer's are those of the lone sheet. A crystal's have r²SCAN's shift from spin–orbit coupling, which nothing else has, and a glass's lie in the tails of its bands. No energy has vibrations or temperature.", "known_errors": "Against 10 measured levels of dangling bonds at Si and SiC under SiO₂, HSE06 was 0.58 eV off on average (28% of the gap). That failed our check, as it did no better between like cases than predicting no change. On Si its +1/0 levels were on average 0.31 eV too low (28%), and its 0/−1 levels 0.13 eV too high (12%). On SiC those of a C adatom over a second-layer C, which may not be the measured centre, were 2.01 eV too high (62%). Against 46 measured levels of main-group defects in bulk crystals, placed in the middle of such stacks' channels, HSE06 gave a value for 43, and was 0.13 eV off on average (7% of the gap). That missed our marks, but beat predicting no change between like cases. Against 24 measured levels of transition metals placed likewise, HSE06 was 0.18 eV off on average (13% of the gap). That passed our check. Against 9 measured levels in insulators, which are less surely assigned, HSE06 gave a value for 7, and was 0.54 eV off on average (8% of the insulator's calculated gap), mostly too low. That missed our marks, but beat predicting no change between like cases. Against 36 measured valence offsets at insulators, HSE06 was 0.73 eV off on average (36% of their size), mostly too low. That missed our marks, but beat predicting no change between like cases. HSE06's isotropic hyperfine couplings were a median of 22% from 9 measured ones. That missed our marks, but beat predicting no change between like cases. A 4×4 k-mesh moved r²SCAN's formation energies of seven defects by up to 0.03 eV (about 1%) in a stack on Si that is 12 Å wide, and a Si vacancy's by 0.18 eV (about 5%) in one of 11 Å. The search for forms had one round unless the method says two, and it can miss a lower one, above all in a glass. After one round, a harder search put some charge over 0.1 eV lower in r²SCAN in 18 of 70 random defects, by 0.55 eV on average (19% of those formation energies) and up to 1.3. After two, a third round did so in 8 of 50 others, by 0.47 eV on average (23% of those formation energies) and up to 1.0. A state with fewer than two unpaired electrons had our DFT code's light search for lower electronic states, and its standard one lowered none of 180 such states. In 139 defects, VASP's r²SCAN levels on the same structures differed by 0.02 eV on average (0.8% of the first layer's HSE06 gap).", "conventions": "Edges, levels and orbitals count from each functional's own valence edge of Si, where that layer comes nearest to the defect. A formation energy has the Fermi level there, and exchanges atoms with H₂ molecules. Atoms keep their numbers in the clean stack. The near atoms' places count from the defect's centre, with z across the layers. Each is at its periodic image nearest that, so a bond may cross the cell's edge. An IAO charge is an atom's charge in our DFT code's intrinsic atomic orbitals. A distortion includes any shift of whole layers against each other, which so small a cell can exaggerate.", "band_edges_eV": {"HSE06": {"Si": {"valence": 0.0, "conduction": 1.13}, "amorphous Si₂N₂O": {"valence": -1.78, "conduction": 3.23}}, "HISS": {"Si": {"valence": 0.0, "conduction": 1.41}, "amorphous Si₂N₂O": {"valence": -2.08, "conduction": 3.8}}, "TASK": {"Si": {"valence": 0.0, "conduction": 1.0}, "amorphous Si₂N₂O": {"valence": -1.65, "conduction": 3.64}}, "r²SCAN": {"Si": {"valence": 0.0, "conduction": 0.76}, "amorphous Si₂N₂O": {"valence": -1.43, "conduction": 2.64}}, "G₀W₀ from HSE06, in the bulk crystal, on HSE06's scale, with no like correction to the defect's levels": {"known_error": "G₀W₀'s edges aren't shown to be better than the hybrids'. It has no vertex terms or vibrations, its gap of Si is 1.41 eV, or 26% over the 1.12 measured at room temperature, and a start from r²SCAN made seven crystals' gaps 6 to 15% narrower.", "Si": {"valence": -0.55, "conduction": 0.86}}}, "lowest held charges as the Fermi level rises through the gap of Si": {"HSE06": ["+1", "0", "−1"], "HISS": ["+1", "0", "−1"], "TASK": ["+1", "0", "−1"], "r²SCAN": ["+1", "0", "−1"]}, "charge_transition_levels": [{"charges": "+1/0", "eV": {"HSE06": 0.86, "HISS": 1.01, "TASK": 0.72, "r²SCAN": 0.59}, "against Si": {"in the gap": ["HSE06", "HISS", "TASK", "r²SCAN"]}, "in_HSE06": {"both_charges_can_be_the_lowest": true, "mass_weighted_distortion_angstrom_root_u": 3.0, "note": "The two charges differ in their bonds, so the distortion and any relaxation energy include that rebonding, which may have a barrier.", "from the edges of Si, eV": {"over_valence": 0.86, "under_conduction": 0.26}, "from the edges of amorphous Si₂N₂O, eV": {"over_valence": 2.64, "under_conduction": 2.36}, "at the fixed atoms of charge 0": {"vertical_level_eV": 0.23, "relaxation_energy_eV": 0.63}, "eV in a cell of twice the area": 0.88}}, {"charges": "0/−1", "eV": {"HSE06": 0.96, "HISS": 1.37, "TASK": 0.72, "r²SCAN": 0.7}, "against Si": {"in the gap": ["HSE06", "HISS", "TASK", "r²SCAN"]}, "in_HSE06": {"both_charges_can_be_the_lowest": true, "mass_weighted_distortion_angstrom_root_u": 4.9, "note": "The two charges differ in their bonds, so the distortion and any relaxation energy include that rebonding, which may have a barrier.", "from the edges of Si, eV": {"over_valence": 0.96, "under_conduction": 0.17}, "from the edges of amorphous Si₂N₂O, eV": {"over_valence": 2.74, "under_conduction": 2.27}, "at the fixed atoms of charge −1": {"vertical_level_eV": 0.63, "relaxation_energy_eV": 0.33}, "eV in a cell of twice the area": 0.97}}], "U = E(q+1) + E(q−1) − 2E(q), in eV, by q": {"0": {"HSE06": 0.1, "HISS": 0.36, "TASK": 0.01, "r²SCAN": 0.11}}, "charge_states": [{"charge": "+1", "formation_energy_eV": {"HSE06": 0.19, "HISS": -0.06, "r²SCAN": 0.42}, "in_HSE06": {"net_spin_moment_mu_B": 0, "atoms": [{"atom": "H245", "bonds_angstrom": {"Si15": 1.584, "Si5": 1.74}, "bond_angles_degrees": [168.8], "iao_charge": -0.16}, {"atom": "Si5", "bonds_angstrom": {"O233": 1.609, "N142": 1.731, "H245": 1.74, "Si12": 2.382}, "bond_angles_degrees": [89.6, 91.9, 111.2, 111.9, 112.4, 130.3], "iao_charge": 1.16, "iao_charge_in_the_clean_stack": 0.96}, {"atom": "Si15", "bonds_angstrom": {"H245": 1.584, "Si6": 2.319, "Si27": 2.332, "Si25": 2.356}, "bond_angles_degrees": [97.0, 97.8, 101.7, 116.9, 117.1, 126.5], "iao_charge": 0.08, "iao_charge_in_the_clean_stack": -0.19}], "new_bonds_angstrom": {"Si5–H245": 1.74, "Si15–H245": 1.58}, "broken_bonds_angstrom": {"Si5–Si15": 3.31}, "largest_move_of_a_host_atom_angstrom": {"within 5 Å": 0.44, "beyond": 0.11}, "included_correction_for_periodic_images_eV": 0.08, "near_atoms_angstrom": {"H245": [-0.68, -0.16, 0.18], "Si5": [-0.02, -1.46, -0.77], "Si15": [-1.0, 1.03, 1.17], "N142": [1.56, -1.1, -1.37], "O233": [-1.13, -1.26, -1.92], "Si27": [0.98, 0.95, 2.41], "Si18": [2.81, 0.99, 0.97], "Si6": [-1.64, 2.71, -0.29], "Si9": [3.05, -0.99, -0.28], "Si12": [-0.72, -3.02, 0.89], "N147": [0.26, 0.64, -3.17], "O238": [-0.8, 2.83, -1.64], "Si200": [1.66, -0.32, -3.0], "Si187": [-1.19, -0.33, -3.29], "Si203": [0.26, 2.3, -2.7], "N124": [1.76, 2.58, -1.95], "Si25": [-3.02, 0.91, 2.37], "Si24": [1.12, -2.98, 2.33]}}, "change of HSE06's formation energy in a cell of twice the area, eV": -0.01, "higher_forms_without_the_electronic_search": {"r²SCAN": [{"eV_higher": 0.24, "net_spin_moment_mu_B": 0, "new_bonds_angstrom": {"Si15–H245": 1.63, "Si25–H245": 1.69}, "broken_bonds_angstrom": {"Si15–Si25": 3.14}}, {"eV_higher": 0.4, "net_spin_moment_mu_B": 0, "new_bonds_angstrom": {"Si25–H245": 1.64, "Si33–H245": 1.62}, "broken_bonds_angstrom": {"Si25–Si33": 3.17}}, {"eV_higher": 0.62, "net_spin_moment_mu_B": 0, "new_bonds_angstrom": {"Si15–H245": 1.59, "Si27–H245": 1.62}, "broken_bonds_angstrom": {"Si15–Si27": 2.92}}, {"eV_higher": 0.69, "net_spin_moment_mu_B": 0, "new_bonds_angstrom": {"Si25–H245": 1.59, "Si32–H245": 1.6}, "broken_bonds_angstrom": {"Si25–Si32": 2.94}}]}}, {"charge": "0", "formation_energy_eV": {"HSE06": 1.05, "HISS": 0.95, "r²SCAN": 1.01}, "in_HSE06": {"net_spin_moment_mu_B": 1, "atoms": [{"atom": "H245", "bonds_angstrom": {"Si5": 1.508}, "iao_charge": -0.17}, {"atom": "Si15", "bonds_angstrom": {"Si6": 2.292, "Si25": 2.306, "Si27": 2.337}, "bond_angles_degrees": [98.7, 119.2, 119.9], "iao_charge": -0.12, "iao_charge_in_the_clean_stack": -0.19}, {"atom": "Si5", "bonds_angstrom": {"H245": 1.508, "O233": 1.633, "N142": 1.769, "Si12": 2.405}, "bond_angles_degrees": [101.3, 104.0, 105.1, 106.4, 110.4, 127.9], "iao_charge": 1.06, "iao_charge_in_the_clean_stack": 0.96}], "new_bonds_angstrom": {"Si5–H245": 1.51}, "broken_bonds_angstrom": {"Si5–Si15": 3.26}, "largest_move_of_a_host_atom_angstrom": {"within 5 Å": 0.52, "beyond": 0.2}, "hirshfeld_spins": {"Si15": 0.42, "Si5": 0.08, "Si25": 0.07}, "hyperfine_couplings_MHz": [{"atom": "Si15", "isotope": "Si-29", "isotropic": -279.1, "principal_values": [-389.5, -225.3, -222.6]}, {"atom": "Si5", "isotope": "Si-29", "isotropic": -159.1, "principal_values": [-174.5, -152.1, -150.6]}, {"atom": "Si33", "isotope": "Si-29", "isotropic": -43.6, "principal_values": [-53.9, -39.3, -37.6]}, {"atom": "H245", "isotope": "H-1", "isotropic": 30.5, "principal_values": [18.7, 21.6, 51.3]}], "localised_orbitals": [{"eV": 0.28, "spin": "up", "filling": 1.0, "share_on_the_near_atoms": 0.6, "largest_shares": {"Si15": 0.33, "H245": 0.1, "Si25": 0.07, "Si33": 0.06}}], "included_correction_for_periodic_images_eV": 0.0, "near_atoms_angstrom": {"H245": [0.0, 0.0, 0.0], "Si5": [0.07, -1.31, -0.75], "Si15": [-1.16, 0.95, 1.26], "O233": [-1.09, -1.24, -1.9], "N142": [1.67, -1.2, -1.49], "Si27": [0.88, 0.94, 2.4], "Si18": [2.73, 0.96, 0.96], "Si6": [-1.64, 2.63, -0.22], "Si12": [-0.72, -2.93, 0.85], "O238": [-0.76, 2.67, -1.55], "Si9": [3.06, -1.01, -0.34], "N147": [0.3, 0.62, -3.2], "Si187": [-1.17, -0.34, -3.26], "Si200": [1.7, -0.36, -3.03], "Si203": [0.27, 2.26, -2.67], "N124": [1.78, 2.56, -1.96], "Si24": [1.09, -2.97, 2.32], "Si25": [-3.13, 0.97, 2.47]}}, "change of HSE06's formation energy in a cell of twice the area, eV": 0.01, "higher_forms_without_the_electronic_search": {"HSE06": [{"eV_higher": 0.1, "net_spin_moment_mu_B": 1, "new_bonds_angstrom": {"Si15–H245": 1.51}, "broken_bonds_angstrom": {"Si5–Si15": 2.88}}], "r²SCAN": [{"eV_higher": 0.09, "net_spin_moment_mu_B": 1, "new_bonds_angstrom": {"Si15–H245": 1.53}}, {"eV_higher": 0.39, "net_spin_moment_mu_B": 1, "new_bonds_angstrom": {"Si25–H245": 1.73, "Si33–H245": 1.6}, "broken_bonds_angstrom": {"Si25–Si33": 3.3}}, {"eV_higher": 0.72, "net_spin_moment_mu_B": 1, "new_bonds_angstrom": {"Si25–H245": 1.67, "Si32–H245": 1.57}, "broken_bonds_angstrom": {"Si25–Si32": 3.16}}, {"eV_higher": 0.84, "net_spin_moment_mu_B": 1, "new_bonds_angstrom": {"Si33–H245": 1.62}}, {"eV_higher": 0.88, "net_spin_moment_mu_B": 1, "new_bonds_angstrom": {"Si27–H245": 1.62}}]}}, {"charge": "−1", "formation_energy_eV": {"HSE06": 2.01, "HISS": 2.33, "r²SCAN": 1.71}, "in_HSE06": {"net_spin_moment_mu_B": 0, "atoms": [{"atom": "H245", "bonds_angstrom": {"Si15": 1.563}, "iao_charge": -0.15}], "new_bonds_angstrom": {"Si15–H245": 1.56}, "largest_move_of_a_host_atom_angstrom": {"within 5 Å": 0.24, "beyond": 0.13}, "localised_orbitals": [{"eV": 0.7, "spin": "both", "filling": 1.0, "share_on_the_near_atoms": 0.66, "largest_shares": {"Si25": 0.15, "Si5": 0.14, "Si15": 0.08, "H245": 0.08}}], "included_correction_for_periodic_images_eV": 0.07, "near_atoms_angstrom": {"Si5": [0.04, -1.12, -0.61], "Si15": [-0.99, 0.56, 0.85], "H245": [-2.01, -0.6, 0.63], "N142": [1.65, -1.08, -1.42], "O233": [-1.05, -1.19, -1.87], "Si27": [0.85, 0.89, 2.31], "Si6": [-1.6, 2.51, -0.25], "Si18": [2.78, 0.97, 0.98], "Si12": [-0.74, -2.97, 0.81], "Si9": [3.06, -0.98, -0.31], "N147": [0.29, 0.66, -3.2], "O238": [-0.81, 2.82, -1.64], "Si187": [-1.15, -0.32, -3.23], "Si200": [1.69, -0.32, -2.99], "Si203": [0.27, 2.31, -2.68], "N124": [1.77, 2.58, -1.95], "Si24": [1.08, -3.0, 2.3]}}, "change of HSE06's formation energy in a cell of twice the area, eV": 0.01, "higher_forms_without_the_electronic_search": {"HSE06": [{"eV_higher": 0.08, "net_spin_moment_mu_B": 0, "new_bonds_angstrom": {"Si5–H245": 1.48}, "broken_bonds_angstrom": {"Si5–Si15": 2.97}}], "r²SCAN": [{"eV_higher": 0.14, "net_spin_moment_mu_B": 0, "new_bonds_angstrom": {"Si5–H245": 1.48}, "broken_bonds_angstrom": {"Si5–Si15": 2.99}}, {"eV_higher": 0.5, "net_spin_moment_mu_B": 0, "new_bonds_angstrom": {"Si33–H245": 1.65}}, {"eV_higher": 0.6, "net_spin_moment_mu_B": 0, "new_bonds_angstrom": {"Si25–H245": 1.64}}]}}], "agreement_of_the_functionals": {"formation_energies_of_one_sign": "2 of 3"}, "run_times": ["r²SCAN relaxation in our DFT code, 19 runs (244 to 245 atoms): 43 to 514 s each on 16 vCPUs (AMD EPYC, Intel Xeon, Intel Xeon Platinum 8488C).", "search of the defect's forms with the learned potential PET-MAD, 2 runs (245 atoms): 598 to 647 s each on 16 vCPUs (AMD EPYC).", "r²SCAN single point with a search for lower states in our DFT code (244 atoms): 87 s on 16 vCPUs (AMD EPYC).", "r²SCAN rough single points on the proposed forms in our DFT code, 2 runs (245 atoms): 109 to 130 s each on 16 vCPUs (AMD EPYC 9755).", "relaxations with a learned potential, and not DFT, 6 runs (245 atoms): 6 to 13 s each on one shared H100.", "r²SCAN relaxation in our DFT code, 9 runs (244 to 245 atoms): 12 to 23 s each on one H100.", "r²SCAN single point with a search for lower states in our DFT code, 3 runs (245 atoms): 11 to 13 s each on one H100.", "HSE06 relaxation in our DFT code (244 atoms): 251 s on 16 vCPUs (AMD EPYC).", "HSE06 single point with a search for lower states in our DFT code, 3 runs (244 to 245 atoms): 364 to 904 s each on 32 vCPUs (AMD EPYC, AMD EPYC 9755).", "HSE06 relaxation in our DFT code, 8 runs (245 to 489 atoms): 15 to 60 s each on one H100.", "HSE06 single point with a search for lower states in our DFT code, 3 runs (245 atoms): 29 to 34 s each on one H100.", "HISS single point with a search for lower states in our DFT code, 3 runs (245 atoms): 44 to 61 s each on one H100.", "HISS single point with a search for lower states in our DFT code (244 atoms): 365 s on 32 vCPUs (AMD EPYC).", "TASK single point with a search for lower states in our DFT code, 3 runs (245 atoms): 11 to 15 s each on one H100.", "TASK single point with a search for lower states in our DFT code (244 atoms): 93 s on 16 vCPUs (AMD EPYC).", "HSE06 relaxation in our DFT code (488 atoms): 35 s on one H200."]}